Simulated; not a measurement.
{"formula": "Rb2PbO3", "space_group": "Pnma", "property": "orbital make-up of the electronic states", "method": {"name": "r²SCAN, with Löwdin's projections of the states", "program": "our DFT code", "known_error": "In our tests on 61 crystals, our DFT code and VASP agreed within 0.05 eV on a centre and 1 point on a share nine times in ten, but another choice of orbitals often changes a share by 10 to 60% of itself, and typically moves a centre by 0.1 eV, or by 0.3 for an early metal's d and 0.7 for a metal's p."}, "notes": ["Our DFT code projects the states on free atoms' orbitals, made orthogonal by Löwdin's method, and our own script averages over energy, so counts and shares are approximate.", "A shell's centre is the mean energy of the middle 80% of its filled states, over all its element's atoms, and its marks are the means around their 10% and 90% points. Its count includes its share of the bonds, so a formally empty shell has one too.", "What a shell has below the lowest energy that is counted, as in the 2s bands of N, O and F, is left out, so its count can be short.", "Energies are from the valence-band top, and states are counted down to −12 eV, or −17 for Rb 4p and Pb 6s. A shell may have gaps between its marks, so its centre is a mean and needn't be a level. Weight in a distant band can pull a mark far out, and the centre too.", "The shares of the highest filled and the lowest empty state are means over any states that are degenerate with them. Those within 0.3 eV can differ, since a flatter band nearby can outweigh that state.", "These states are calculated without spin–orbit coupling, which would split Pb 6p and Rb 4p.", "The remaining notes are on the crystal's structure and ground state.", "The gap in r²SCAN is typically 20 to 30% too narrow, by our tests."], "caution": "Some of these results are doubtful; see the notes after them.", "structure": {"cell": {"a": 6.061, "b": 10.911, "c": 7.392}, "sites": [["Rb", "8d", 0.2346, 0.087, 0.1076], ["Pb", "4c", 0.2657, 0.25, 0.6571], ["O", "4c", 0.3376, 0.25, 0.3885], ["O", "8d", 0.0068, 0.1201, 0.7289]], "relaxed_in": "r²SCAN", "starting_structure": "a measured one from the Crystallography Open Database"}, "values": {"filled_shells": {"Rb 4p": {"electrons_per_atom": 6.0, "centre_eV": -9.41, "lower_mark_eV": -9.8, "upper_mark_eV": -9.1}, "Pb 6s": {"electrons_per_atom": 1.0, "centre_eV": -6.18, "lower_mark_eV": -7.0, "upper_mark_eV": -5.6}, "Pb 6p": {"electrons_per_atom": 1.0, "centre_eV": -2.34, "lower_mark_eV": -3.7, "upper_mark_eV": -1.3}, "O 2p": {"electrons_per_atom": 5.0, "centre_eV": -1.04, "lower_mark_eV": -3.6, "upper_mark_eV": -0.2}}, "shares_within_0.3_eV_of_the_valence_band_top_percent": {"O 2p": 95, "Pb 6p": 1, "the rest": 4}, "shares_within_0.3_eV_of_the_conduction_band_bottom_percent": {"O 2p": 42, "Pb 6s": 16, "Pb 6p": 1, "the rest": 42}, "shares_of_the_highest_filled_state_percent": {"O 2p": 96, "Pb 6p": 1, "the rest": 3}, "shares_of_the_lowest_empty_state_percent": {"O 2p": 37, "Pb 6s": 14, "Pb 6p": 1, "the rest": 48}}, "ground_state": {"method": "r²SCAN", "program": "our DFT code", "energy_above_hull_meV_per_atom": 0, "magnetic_order": "none"}, "notes_on_the_results": {"notes": ["The highest energy at which Rb 4p holds most of the states is −9.04 eV, and the next band begins 2.25 eV above that.", "The rest of the states lies in shells that aren't named, such as most elements' outer s, or in no orbital, as between the atoms. At the conduction-band bottom it is so large that the named shells are a poor description. Most metals' empty p shells aren't projected on, so their neighbours' counts and shares take in part of that weight."]}, "run_times": {"this_property": ["Our DFT code, r²SCAN single point with density of states (24 atoms, 48 k-points, 360-point k-mesh for the density of states): 40 s on 16 vCPUs (AMD EPYC)."]}}